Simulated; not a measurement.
{"formula": "C19H21NO3", "space_group": "P1", "property": "effective masses", "method": {"name": "r²SCAN+rVV10 without spin–orbit coupling or phonons, as the bare bands' conductivity masses, averaged over each edge's carriers at 300 K", "program": "The DFT code and BoltzTraP2 26.3.1"}, "notes": ["A carrier's mass is the harmonic mean over directions.", "The distance to the next band is the least at one k-point, among the states within 0.1 eV of the edge.", "A density-of-states mass gives the effective density of states at 300 K, and can lie under the conductivity mass where a band isn't parabolic.", "Coordinates of k are in the reciprocal axes of the conventional cell.", "The remaining notes are on the crystal's structure and ground state.", "In a crystal of molecules, the gap in r²SCAN+rVV10 was typically 35 to 45% narrower than by G₀W₀ in our tests."], "structure": {"cell": {"a": 6.753, "b": 7.622, "c": 8.042, "alpha": 112.77, "beta": 92.1, "gamma": 97.28}, "sites": [["C", "1a", 0, 0, 0], ["C", "1a", 0.0043, 0.0628, 0.203], ["C", "1a", 0.0113, 0.5831, 0.0585], ["C", "1a", 0.0309, 0.1809, 0.58], ["C", "1a", 0.0593, 0.7969, 0.8962], ["C", "1a", 0.0816, 0.7714, 0.7008], ["C", "1a", 0.1674, 0.1932, 0.3119], ["C", "1a", 0.1802, 0.2536, 0.4991], ["C", "1a", 0.2583, 0.7826, 0.9838], ["C", "1a", 0.3678, 0.6179, 0.1723], ["C", "1a", 0.3975, 0.7097, 0.3593], ["C", "1a", 0.4699, 0.4641, 0.0795], ["C", "1a", 0.524, 0.219, 0.8032], ["C", "1a", 0.5292, 0.6511, 0.4577], ["C", "1a", 0.6029, 0.4058, 0.1776], ["C", "1a", 0.6313, 0.4998, 0.3656], ["C", "1a", 0.8507, -0.0034, 0.2859], ["C", "1a", 0.8659, 0.0536, 0.4729], ["C", "1a", 0.9122, 0.6335, 0.9117], ["H", "1a", 0.0001, 0.4277, 0.0212], ["H", "1a", 0.0431, 0.223, 0.7256], ["H", "1a", 0.1114, 0.1018, 0.9739], ["H", "1a", 0.1242, 0.6315, 0.6219], ["H", "1a", 0.1969, 0.8834, 0.6967], ["H", "1a", 0.2858, 0.248, 0.2493], ["H", "1a", 0.3061, 0.3581, 0.5815], ["H", "1a", 0.3138, 0.8263, 0.4258], ["H", "1a", 0.4735, 0.1728, 0.6608], ["H", "1a", 0.4825, 0.1029, 0.8489], ["H", "1a", 0.5504, 0.7224, 0.6044], ["H", "1a", 0.6864, 0.2598, 0.8237], ["H", "1a", 0.6814, 0.2859, 0.1093], ["H", "1a", 0.7028, 0.9466, 0.9572], ["H", "1a", 0.734, 0.4509, 0.4394], ["H", "1a", 0.7176, 0.9008, 0.2063], ["H", "1a", 0.749, -0.0033, 0.5352], ["H", "1a", 0.763, 0.671, 0.9415], ["H", "1a", 0.8942, 0.5096, 0.7822], ["H", "1a", 0.9505, 0.6448, 0.1893], ["H", "1a", 0.9409, 0.7833, 0.638], ["O", "1a", 0.4264, 0.3802, 0.8977], ["O", "1a", 0.4246, 0.8646, 0.975], ["O", "1a", 0.8144, 0.0128, 0.9205], ["N", "1a", 0.2215, 0.6664, 0.0734]], "relaxed_in": "r²SCAN+rVV10", "starting_structure": "a measured one from the Crystallography Open Database"}, "values": {"electron_mass_mₑ": 6.9, "electron_masses_by_direction_mₑ": {"at 7° from a": 2.8, "at 19° from [01−1]": 21, "at 18° from the normal to the ab plane": 37}, "electron_density_of_states_mass_mₑ": 7.5, "effective_density_of_conduction_states_at_300_K_per_cm3": 5.2e+20, "conduction_bottom_at": "Γ", "distance_to_the_next_conduction_band_eV": 0.16, "hole_mass_mₑ": 15, "hole_masses_by_direction_mₑ": {"at 21° from [101]": 11, "at 13° from [1−1−1]": 16, "at 9° from [11−1]": 22}, "hole_density_of_states_mass_mₑ": 9.0, "effective_density_of_valence_states_at_300_K_per_cm3": 6.7e+20, "valence_top_at": "zone-boundary point k = (0, 0.5, 0)", "distance_to_the_next_valence_band_eV": 0.35}, "ground_state": {"method": "r²SCAN+rVV10", "program": "dft", "energy_above_hull_meV_per_atom": 167, "magnetic_order": "none"}, "notes_on_the_results": {"on_the_method": {"known_error": "We have no test on crystals of molecules or on bands as narrow as its electrons' and holes', whose masses depend strongly on the functional, and whose real carriers often hop as small polarons."}}, "run_times": {"this_property": ["r²SCAN+rVV10 single point with band energies, 5 runs (44 atoms, 36 k-points): from 12 s (bands at 14 k-points) to 29 s (bands at 320 k-points) on 16 vCPUs (AMD EPYC), summing to 1.8 min.", "BoltzTraP2, band interpolation and Boltzmann transport (44 atoms, 5 bands, 347 irreducible k-points): 6 s on 4 vCPUs (AMD EPYC).", "Together these used 29 vCPU-minutes."]}}